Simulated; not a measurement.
{"formula": "La3AuN", "space_group": "Ima2", "property": "Mössbauer parameters", "of": {"nucleus": "197Au"}, "method": {"name": "r²SCAN+rVV10", "program": "dft", "known_error": "Those of linear gold(I) were 11 to 38% too small, and those of square-planar gold(III) up to 1.9 mm/s off, most of all where the measured one is near zero."}, "notes": ["Spin–orbit coupling is left out, which can move the gradients at and beside Au. In our tests it moved some heavy elements' by next to nothing, and Bi's in Bi₂Se₃ by over half.", "The line was fitted to shifts from −1.47 to +2.45 mm/s, so one outside that range may be further off."], "caution": "The crystal's structure or ground state is in some doubt; see the notes after the results.", "values": {"sites": {"Au": {"isomer_shift_mm_per_s": null, "quadrupole_splitting_mm_per_s": -0.6, "Vzz_1e21_V_per_m2": -5.52, "asymmetry": 0.39, "Vzz_axis": "at 79° to its shortest bond (to La)"}}}, "structure": {"cell": {"a": 10.048, "b": 7.062, "c": 7.159}, "sites": [["La", "4b", 0.25, 0.0999, 0], ["La", "8c", 0.0509, 0.7448, 0.2326], ["Au", "4b", 0.25, 0.5195, 0.9758], ["N", "4a", 0, 0, 0.9862]], "relaxed_in": "r²SCAN+rVV10", "starting_structure": "a calculated one from the Alexandria database"}, "ground_state": {"method": "r²SCAN+rVV10", "program": "dft", "energy_above_hull_meV_per_atom": 20, "magnetic_order": "none"}, "notes_on_the_results": {"notes": ["The parameters are for atoms at rest. Velocities are for the γ ray of 77.3 keV. The splitting has the sign of eQVzz, for the ground level's tabulated quadrupole moment Q of +547 mb (Stone, IAEA, INDC(NDS)-0833, 2021).", "At Au the isomer shift comes out as +6.31 mm/s.", "At Au, a coarser mesh of k-points changes the quadrupole splitting by 0.04 mm/s.", "By Löwdin's projections in the DFT code, Au's d orbitals hold 9.51 electrons, and dxy + dx²−y² − (dxz + dyz)/2 − dz² is 0.00, with z along the axis of Vzz. These counts move charge from anions to cations, so they compare only between sites with like neighbours, and to about 0.03 electron. A positive imbalance makes Vzz more positive, but uneven p orbitals, which aren't counted, often outweigh it.", "The isomer shift is against a source in Pt, from the density at the nucleus by a straight line that is fitted to the measured shifts of 12 sites. It misses those by nearly a fifth of their range, so the shift isn't given as a value.", "The remaining notes are on the crystal's structure and ground state.", "The crystal lies 20 meV per atom above another structure of this formula, one from OQMD in space group Pnma."]}, "run_times": {"this_property": ["r²SCAN+rVV10 single point with electric field gradients (10 atoms, 1,536 k-points): 8.2 min on 4 vCPUs (Intel Xeon).", "r²SCAN+rVV10 single point with electric field gradients on a coarser k-mesh as a check (10 atoms, 9×9×9 k-mesh): 3.0 min on 4 vCPUs (Intel Xeon).", "r²SCAN+rVV10 single point (10 atoms, 7×7×7 k-mesh): 26 s on 16 vCPUs (Intel Xeon).", "Together these used 52 vCPU-minutes."]}}